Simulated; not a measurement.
{"fragment": "SiIOCH3", "formula": "SiCH3OI", "face": "TaSi₂(10-12)", "about": "Part of a network of reactions for the thermal atomic layer deposition of TaSi2 on itself. The slab was cut from the crystal at rev-vdW-DF2's lattice (a = 4.800, c = 6.586 Å), and is 7.6 Å thick, with its lowest 52% of atoms held and Si outermost. In rev-vdW-DF2 it had the lowest surface energy of 24 endings of 6 low-index faces that aren't polar, each in its smallest cell, at chemical potentials midway between those of the film's equilibria with its two neighbouring solids. In rev-vdW-DF2's tests of this slab with Cl, CO and an adatom, a finer k-mesh than the energies' moved an energy of adsorption by up to 0.009 eV (0.6%), a wider cell (where the site was the same) by 0.01 eV (0.7%), and more held layers by 0.06 eV (3.8%), where the percentages are of those energies' mean size.", "method": "Plane-wave PAW DFT. rev-vdW-DF2 made the structures and vibrations, from starts that learned potentials proposed, and r²SCAN+rVV10, optB88-vdW and RPBE are single points on those structures. optB88-vdW is close kin to rev-vdW-DF2, so their agreement shows little, and RPBE has no dispersion, so it binds large fragments too weakly. A star marks what is adsorbed. Each fragment is alone in its cell on a clean face, where a film that grows is crowded and rough. Energies are electronic, with no zero-point energy unless they say so. The slab is Ta27Si60, with its lowest 45 atoms held, in a cell of 1.53 nm² by 25 Å, with a dipole correction. Its k-mesh is 2×2 shifted for structures and 3×3 shifted for energies, which are extrapolated from a Gaussian smearing of 0.2 eV. Each energy had a search for lower electronic states. rev-vdW-DF2's also tested for a magnet, and the other methods have spin only where it found one. Free molecules and solids were relaxed in rev-vdW-DF2 too, in cells and meshes of their own, and each method has one cutoff for them and the slab. Atoms count as bonded within 1.22 times the sum of their covalent radii plus 0.1 Å, and hollows of different stacking aren't told apart. Wavenumbers are with the slab held still, so by the reduced mass the stretch of a bond to one of its atoms is too low, by up to about half where that atom is much the lighter.", "search": "The learned potential PET-MAD relaxed 112 starts, which were made by docking it at random sites. It then tried 64 changes to the lowest. Another learned potential relaxed 144 more starts. DFT relaxed 6 of the proposed structures.", "known_errors": ["Against 9 binding energies of H, O and small molecules on Ru, Rh and Ir, derived from measurements, the mean absolute error was 0.33 eV (29% of the mean size) in rev-vdW-DF2, 0.49 (43%) in r²SCAN+rVV10, 0.33 (29%) in optB88-vdW and 0.29 (25%) in RPBE. In rev-vdW-DF2, all of them were too strong. RPBE's error is mostly that of NH₃ and two alkanes, which it binds too weakly or not at all. In rev-vdW-DF2, 7 differences between them of over 0.2 eV (0.61 on average) were 25% off, and 100% had the right sign. So rev-vdW-DF2 missed our pass mark (0.2 eV and 25%, with differences under 50% off and 85% right in sign). Trends between faces are barely tested. No measured case had a halogen, a precursor or a large ligand, or was on Mo or a compound.", "A random 75 early fragments were searched again, about three times as hard and from another seed. In rev-vdW-DF2 that found a state over 0.1 eV lower (3% of a mean formation energy) in 6 of them, by at most 0.8 eV. The larger ones among them had had about 50 to 65 starts on PET-MAD, where later ones have 112."], "first_starts_that_became_something_else_on_PET-MAD": {"SiOCH3* + I*": 30, "CH3O* + SiI*": 2, "CH3O* + I* + Si*": 2}, "formation_energy_eV": {"reaction": "CH4(g) + H2O(g) + SiH4(g) + HI(g) → SiIOCH3* + 4 H2(g)", "rev-vdW-DF2": -1.36, "r²SCAN+rVV10": -1.28, "optB88-vdW": -1.33, "RPBE": 0.03, "range": "1.39 eV, 139% of their mean size (0.08 eV without RPBE)", "signs": "too near zero to tell"}, "in_rev-vdW-DF2": {"bonded": "O to 1 Si; Si to 2 Si and 2 Ta", "bonds_to_the_slab_Å": {"O5–Si(s)": [1.83], "Si6–Ta(s)": [2.52, 2.79], "Si6–Si(s)": [2.73, 2.76]}, "own_bonds_Å": {"C1–H2": 1.1, "C1–H3": 1.1, "C1–H4": 1.1, "C1–O5": 1.46, "O5–Si6": 1.9, "Si6–I7": 2.51}, "bader_charge_e": -0.7, "bader_charges_e": {"C1": 0.41, "H2": 0.05, "H3": 0.03, "H4": 0.04, "O5": -1.41, "Si6": 0.63, "I7": -0.45}, "work_function_eV": {"clean": 4.94, "with_it": 4.67}, "d_band_centre_of_the_bonded_atoms_when_clean_eV": 0.59, "largest_move_of_a_slab_atom_Å": 0.1, "poses_and_their_eV_above_it_on_the_structures_mesh": [["O to 1 Si; Si to 2 Si and 2 Ta", 0.0], ["O to 1 Ta; Si to 2 Si and 2 Ta", 0.02], ["O to 1 Ta; Si to 1 Si and 2 Ta", 0.11], ["Si to 1 Si and 1 Ta; I to 1 Ta", 0.17]], "structure_Å": "C1 0.00 0.00 2.23; H2 0.11 -0.48 3.20; H3 -0.96 0.53 2.17; H4 0.83 0.70 2.04; O5 0.05 -1.04 1.21; Si6 -1.25 -2.28 0.60; I7 -2.41 -2.59 2.80; Si(s) 0.90 -0.89 -0.41; Ta(s) -3.01 -2.21 -1.56; Ta(s) 0.03 -3.44 -1.23; Si(s) -2.40 -4.56 -0.36"}, "doubts": ["Some of these results are doubtful; see the notes after them."], "notes_on_the_results": {"doubts": ["It has a pose 0.47 eV lower in rev-vdW-DF2 that counts as broken, though its Si–I distance is only 3.41 Å, so its energy depends on where a bond is taken to end.", "In DFT 2 of its 6 starts didn't stay whole, and the lowest of those became SiOCH3* + I*, so this minimum may be a high and short-lived one, whose energy is no guide to how strongly the face binds it."]}, "run_times": ["a search for a fragment's poses with the learned potential PET-MAD (94 atoms): 526 s on 16 vCPUs (AMD EPYC).", "relaxations with a learned potential, and not DFT (94 atoms): 21 s on one shared H100.", "rev-vdW-DF2 relaxation of a slab, 7 runs (87 to 94 atoms): 36 to 1,316 s each on 16 vCPUs (AMD EPYC, Intel Xeon).", "rev-vdW-DF2 single point on a slab, with a search for lower electronic states, 4 runs (87 to 94 atoms): 24 to 1,283 s each on 16 vCPUs (AMD EPYC, Intel Xeon).", "r²SCAN+rVV10 single point on a slab, with a search for lower electronic states, 2 runs (87 to 94 atoms): 135 to 928 s each on 16 vCPUs (AMD EPYC, Intel Xeon).", "optB88-vdW single point on a slab, with a search for lower electronic states, 2 runs (87 to 94 atoms): 43 to 70 s each on 16 vCPUs (AMD EPYC).", "RPBE single point on a slab, with a search for lower electronic states, 2 runs (87 to 94 atoms): 48 to 68 s each on 16 vCPUs (AMD EPYC).", "rev-vdW-DF2 force constants of an adsorbate by finite differences in the DFT code, 2 runs (94 atoms): 446 to 1,249 s each on 16 vCPUs (AMD EPYC, Intel Xeon)."]}